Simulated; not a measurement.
{"formula": "MgTi2O5", "space_group": "Cmcm", "property": "point defect", "of": {"defect": "F on O's site", "site": ["O", "4c", 0, 0.7832, 0.25]}, "method": {"name": "HSE06 supercell at one k-point, with the atoms held where r²SCAN left them after a search in PBEsol, and corrected for its size", "program": "VASP 6.6.1, with our DFT code for the band gap and the permittivities, and pydefect 0.10.1 for the correction", "known_error": "Twenty donors' levels were 0.13 eV from measured ones on average, but the eight deeper than 0.1 eV were 0.3 off and the worst 1.2."}, "notes": ["Only the nearest neighbours are listed, so longer bonds may be left out.", "In such a compound of Ti, HSE06's gap may be too wide as well as too narrow, and the levels' depths err with it.", "The remaining notes are on the crystal's structure and ground state.", "In a wide-gap oxide of Ti, V, Nb, Ta, Mo or W, the gap in r²SCAN is typically 0 to 15% below the measured edge of absorption, by our tests."], "caution": "Some of these results are doubtful; see the notes after them.", "values": {"host_band_gap_eV": 4.48, "stable_charges": [1, 0], "further_charges_may_be_stable": true, "transition_levels": [{"charges": "+1/0", "above_valence_band_eV": null, "below_conduction_band_eV": null}]}, "structure": {"cell": {"a": 3.729, "b": 9.725, "c": 10.015}, "sites": [["Mg", "4c", 0, 0.196, 0.25], ["Ti", "8f", 0, 0.1328, 0.5672], ["O", "4c", 0, 0.7832, 0.25], ["O", "8f", 0, 0.0465, 0.113], ["O", "8f", 0, 0.3137, 0.0623]], "relaxed_in": "r²SCAN", "starting_structure": "a calculated one from the Materials Project"}, "ground_state": {"method": "r²SCAN", "program": "our DFT code", "energy_above_hull_meV_per_atom": 0, "magnetic_order": "none"}, "notes_on_the_results": {"notes": ["Charges from +1 to −1 were calculated, in a supercell of 80 atoms whose images lie 9.7 Å apart. There, at one mean-value k-point, away from Γ, VASP relaxed ten defect structures with PBEsol, and then, with r²SCAN, the best at each charge that the defect held. A relaxation stops, often at its first step in the second functional, once it is predicted to gain under 4 meV more in the first or 8 meV in the second, and that gain is counted. One that runs out of steps may have up to 50 meV left. The size correction (after Kumagai and Oba) uses a static permittivity of 19 to 27 by axis. Of three sites it is on the one that is lowest at a charge of +1, by 0.03 and 0.28 eV in PBEsol. Its other charges were started only there, and on another site its levels may differ.", "VASP then ran HSE06 on two of the defect's structures and on the perfect cell, with the atoms held. Those are the states that were stable in r²SCAN or might become so, and the hybrid hasn't tested any other charge. The valence-band top is the perfect cell's highest level, moved by r²SCAN's step from its k-point to the true top, and the gap of 4.5 eV is HSE06's by our DFT code.", "A carrier is widely spread in the hybrid. In so small a cell its exchange with itself and the size correction then make its level too deep, so that isn't settled.", "As the Fermi level rises through the gap, the defect's charge goes from +1 to 0. (+1/0) isn't settled, and came out 4.18 eV above the valence-band top and 0.30 eV below the conduction-band bottom. No negative state was found to be stable in the gap (but no starting structure put a second electron into the first one's distortion).", "Counting from the valence-band top, the study from r²SCAN's energies, in the same gap, has (+1/0) at 4.04 eV. That study's energy at a charge of 0 isn't plain r²SCAN's, whose self-interaction tends to spread a carrier. The trapped electron's energy is taken from its orbital, as calculated in the same structure without that carrier.", "At a charge of +1, it has 2 Mg at 2.04 Å and 2 Ti at 2.27 Å, where O had 2 Ti at 2.00 Å and 2 Mg at 2.05 Å. At a charge of 0, with one unpaired electron and 49% of the atoms' spin on one Ti, it has 2 Mg at 2.03 Å and 2 Ti at 2.25 to 2.29 Å, where O had 2 Ti at 2.00 Å and 2 Mg at 2.05 Å.", "At a charge of 0, HSE06 leaves a force of 0.9 eV/Å, net of any in the perfect cell, on an atom, so that state might gain up to some tenths of an eV by relaxing. At a charge of 0 a carrier has a wide orbital, which in so small a cell gains up to 0.14 eV too much by exchange with itself, so it may be bound that much less. With self-interaction taken out, the study in r²SCAN traps an electron 0.44 eV from the conduction-band bottom, at a charge of 0. Methods can differ by half an eV or more on such a carrier, even on one structure."]}, "run_times": {"this_property": ["Our DFT code, r²SCAN single point (16 atoms, 48 k-points): 5 s on 4 vCPUs (AMD EPYC).", "Our DFT code, HSE06 single point with band energies (16 atoms, 30 k-points, bands at 3 k-points): 40 s on 16 vCPUs (AMD EPYC).", "Our DFT code, r²SCAN single point with band energies (16 atoms, 108 k-points, bands at 4 k-points): 7 s on 4 vCPUs (AMD EPYC).", "Our DFT code, r²SCAN DFPT Γ-point phonons, permittivity and Born charges with their ground state (16 atoms, 48 k-points, further k-points of its own for the field's response): 28 s on 16 vCPUs (AMD EPYC).", "pydefect, finite-size charge corrections, 13 runs: 2 to 6 s each on 4 vCPUs, summing to 40 s.", "Its runs, timed or not, include those on the perfect crystal, and the semilocal search for the defect's structures."]}}